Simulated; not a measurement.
{"property": "migration barrier of a dopant or an impurity", "host": "W", "host_structure": "bcc", "guest": "Ni", "defect": "Ni on a site of W, paired with a vacancy of W", "definition": "The highest point of the lowest path that was found on which the guest can travel without end in at least one direction, counted from the defect's lowest form (a form is a relaxed local minimum). As for diffusion in equilibrium, the path needn't pass through that form, though a guest that starts there has to get out of it first. Only paths on which the vacancy stays within 4.5 Å of the guest's site count, so the path has any way that the vacancy needs round the guest as well as their exchange. It leaves out the energy to form the vacancy.", "method": "Plane-wave PAW DFT in our DFT code, on the host's r²SCAN lattice, with the supercell fixed and all atoms free. Forms were relaxed from many starts and joined by climbing-image elastic bands, in r²SCAN at 420 eV, in 128 sites with 2×2×2 k-points. In all it took 11 relaxations and 11 bands in r²SCAN. r²SCAN's barrier is from single points on the deciding structures, at 520 eV with 4×4×4 k-points. It has no spin polarisation. There is no zero-point, thermal, spin–orbit or added dispersion term.", "known_errors": "r²SCAN missed 10 measured activation energies of solutes in Cu and Al by 0.23 eV on average (at worst 0.56 too low). No other host was checked. The search can miss a lower form or path. A second one, with other random starts and twice the effort, moved 3 of 97 barriers by over 0.1 eV. VASP, on the same structures, came within 0.02 eV of 18 r²SCAN barriers of closed-shell defects in hosts with a gap, on average, and 0.11 at worst.", "migration_barrier_eV": {"r2SCAN": 1.78}, "r2SCAN_barrier_is_for_travel": "in all three dimensions", "highest_hop_in_which_the_guest_moves": {"top_over_the_lowest_form_eV": {"r2SCAN": 0.87}, "top_over_its_own_lower_end_in_r2SCAN_as_relaxed_eV": 0.73}, "diffusion_by_thermal_vacancies": {"about": "The activation energy is the formation energy, less the binding (positive if they attract), plus the migration barrier, all in r²SCAN.", "r2SCAN_vacancy_formation_eV": 3.67, "r2SCAN_binding_of_the_lowest_pair_eV": 0.29, "r2SCAN_activation_energy_eV": 5.16}, "directions": {"about": "These are r²SCAN's as relaxed, and those by extent count from form A. Directions and planes are in the conventional cell, and stand for their equivalents, which together may span more dimensions than one path does. All but the lowest had a lighter search, and so are upper bounds.", "r2SCAN_barriers_by_extent_of_travel_eV": {"in all three dimensions": 1.59}}, "path": {"about": "Structures and energies here are r²SCAN's as relaxed, before the final single points, and energies count from form A. A letter stands for all of a form's copies by symmetry, and a hop may be taken either way. Up to five of the lowest forms are listed, with those on the path. Other atoms than those named may lie well off their sites.", "forms": {"A": {"r2SCAN_energy_eV": 0.0, "is": "Ni on a site of W, with a site of W empty 2.7 Å from its own. Nearest to the guest are 7 W at 2.72 to 2.77 Å and 6 W at 3.08 to 3.16 Å."}, "B": {"r2SCAN_energy_eV": 0.38, "is": "Ni on a site of W, with a site of W empty 3.2 Å from its own. Nearest to the guest are 8 W at 2.66 to 2.79 Å and 5 W at 3.12 to 3.23 Å."}, "C": {"r2SCAN_energy_eV": 0.38, "is": "Ni on a site of W, with a site of W empty 4.5 Å from its own. Nearest to the guest are 8 W at 2.73 to 2.74 Å and 6 W at 3.11 to 3.14 Å."}}, "hops": [{"hop": 1, "between": ["A", "B"], "largest_moves": "W by 2.6 Å", "r2SCAN_energies_along_it_eV": [0.0, 0.41, 1.25, 1.59, 1.47, 1.16, 0.74, 0.38], "is_the_highest": true}, {"hop": 2, "between": ["A", "A"], "largest_moves": "Ni by 2.7 Å", "r2SCAN_energies_along_it_eV": [0.0, 0.13, 0.52, 0.73, 0.52, 0.13, 0.0]}], "a_sequence_of_hops_that_repeats": [1, 1, 2], "at_the_highest_saddle": "Nearest to the guest are 8 W at 2.59 to 2.80 Å and 5 W at 3.01 to 3.22 Å."}, "r2SCAN_as_relaxed_by_sites_in_the_supercell_eV": {"128": 1.59}, "structures": {"about": "The cells are the host's r²SCAN ones. The atoms are those within 4.5 Å of the guest, in Å from it, as r²SCAN relaxed them. The saddle needn't lie beside the lowest form.", "space_group": "Im-3m (229)", "conventional_cell_ang": [[3.169, 0.0, 0.0], [0.0, 3.169, 0.0], [0.0, 0.0, 3.169]], "supercell_ang": [[0.0, 12.676, 0.0], [12.676, 0.0, 0.0], [0.0, 0.0, -12.676]], "lowest_form": ["Ni 0.00 0.00 0.00", "W 1.56 1.56 1.59", "W 1.56 -1.59 -1.56", "W -1.59 1.56 -1.56", "W 1.56 -1.59 1.59", "W -1.59 -1.59 -1.56", "W -1.59 1.56 1.59", "W -1.60 -1.60 1.60", "W 3.08 0.01 -0.01", "W 0.00 0.01 -3.09", "W 0.00 3.09 -0.01", "W -0.03 -0.03 3.16", "W -0.03 -3.16 0.03", "W -3.16 -0.03 0.03", "W 3.12 3.12 0.02", "W 3.12 -0.02 -3.12", "W -0.02 3.12 -3.12", "W 3.14 -0.02 3.19", "W 3.14 -3.19 0.02", "W -0.02 3.14 3.19", "W -0.02 -3.19 -3.14", "W -3.19 3.14 0.02", "W -3.19 -0.02 -3.14"], "highest_saddle": ["Ni 0.00 0.00 0.00", "W 2.48 0.54 -0.54", "W -1.52 1.52 -1.52", "W -1.52 -1.65 -1.51", "W -1.52 1.51 1.65", "W 1.63 -1.58 1.58", "W -1.52 -1.65 1.65", "W 1.61 -1.71 -1.53", "W 1.61 1.53 1.71", "W 0.10 3.01 0.05", "W 0.10 -0.05 -3.01", "W -3.09 -0.07 0.07", "W 0.05 -3.22 0.08", "W 0.05 -0.08 3.22", "W 0.06 3.08 -3.08", "W -3.10 -0.07 -3.09", "W -3.10 3.09 0.07", "W 3.23 3.09 0.08", "W 3.23 -0.08 -3.09", "W -3.11 -3.23 0.07", "W -3.11 -0.07 3.23", "W 0.05 -3.25 -3.10", "W 0.05 3.10 3.25"]}, "warnings_in_any_run_including_those_set_aside": {"cutoff_below_recommended": "The cutoff of 420 eV is below the recommended 500 eV."}, "run_times": ["a stretch of the search, which is many r²SCAN relaxations and elastic bands, in our DFT code, 2 runs (127 atoms): 2,582 to 6,343 s each on 32 vCPUs (AMD EPYC).", "r²SCAN single point, at the higher cutoff and on the finer mesh, in our DFT code, 3 runs (127 atoms): 292 to 370 s each on 16 vCPUs (AMD EPYC).", "r²SCAN single point, at the higher cutoff and on the finer mesh, in our DFT code, 3 runs (127 atoms): 551 to 716 s each on 32 vCPUs (AMD EPYC).", "r²SCAN relaxation and single point of a cell without the pair, in our DFT code, 3 runs (127 to 128 atoms): 449 to 576 s each on 16 vCPUs (AMD EPYC).", "r²SCAN relaxation and single point of a cell without the pair, in our DFT code, 3 runs (127 to 128 atoms): 595 to 635 s each on 32 vCPUs (AMD EPYC)."]}